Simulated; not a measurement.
{"molecule": "Cr(CO)5", "what": "The cross section and rate for the ionisation of pentacarbonylchromium by electrons, with its polarisability, in the gas", "formula": "C5CrO5", "ligands": {"CO": "carbonyl"}, "about": "Each species is calculated as one molecule in vacuum, in its lowest form found. Molecules are chosen to fill series, and some have never been made.", "series": ["The ions of M(CO)5, in the gas", "The ions of Cr(CO)4L (L neutral), in the gas", "The ions of Cr(CO)ₙ, in the gas"], "method": {"structure": "The lowest form found of the neutral, a singlet, from starts that the learned potential OrbMol-v2 proposed. It was relaxed in ωB97X-D3(BJ), in PySCF.", "cross_section": "The binary-encounter-Bethe (BEB) model of Kim and Rudd (Phys. Rev. A 50, 3954), a formula with no fitted constant, on the binding and kinetic energies of Hartree–Fock orbitals from PySCF 2.15.1. Those are in def2-TZVP. The level with the largest share (99%) of the orbital that ωB97X-D3(BJ)'s ion lacks is moved to ωB97M-V's vertical ionisation energy, as is any that lies above that, and the others keep Hartree–Fock's energies, which are often too deep. The rates depend strongly on those levels, so they're rougher than the peak. It's the total over all the ions that a collision gives, but leaves out excitation followed by autoionisation. Orbitals of like energies are listed together. Atoms beyond Ne have that basis uncontracted, and SBKJC core potentials, after Huo and Kim (Chem. Phys. Lett. 319, 576). Ionisation from those cores is left out.", "on_G₀W₀'s_levels": "The same sum, on ωB97X-D3(BJ)'s orbitals in that basis, with their binding energies from PySCF's G₀W₀ (density-fitted, by analytic continuation), and with no level moved. Each estimates a band of the photoelectron spectrum, without spin–orbit coupling, though beyond about 20 eV a real band often breaks up into satellites. Levels that DFT puts deeper than 40 eV only keep DFT's energies, and are marked so. A level's make-up is Löwdin's, in the free atoms' orbitals.", "dipole_and_polarisability": "ωB97M-V without its VV10 term, in PySCF, with all electrons in x2c-TZVPPall and diffuse functions. The polarisability is the electronic part alone, from the dipole in small static fields."}, "checks_against_measurements": ["On 1 measured peak cross section of a transition metal's compound, BEB on Hartree–Fock's levels is off by 0.30 Å² (2.0%), but that is too few to judge. BEB on G₀W₀'s levels is off by 9.7%.", "The rates, and the cross sections away from the peak, aren't checked.", "On 23 measured first photoelectron bands of transition metals' compounds (mostly closed shells), G₀W₀ is off by a mean of 0.25 eV (2.6%) and at most 0.7 eV, which passes the limit of 5% that was set beforehand. Their deeper levels aren't checked.", "On 16 measured polarisabilities (of hydrides, halides, three metallocenes and OsO4), ωB97M-V is off by a mean of 0.31 Å³ (3.6%), which passes the limit of 6% that was set beforehand, as do its trends. It had no case like this one, so this counts as unchecked."], "doubts": ["Some of these results are doubtful; see the notes after them."], "vertical_ionisation_energy_eV": {"ωB97M-V": 7.93, "PBE0-D3(BJ)": 8.23, "r²SCAN-D4": 8.49, "B2GP-PLYP-D3(BJ)": 8.99}, "Hartree–Fock_orbitals_[binding_eV,kinetic_eV,electrons]": [[8.9, 84.0, 2], [9.6, 100.4, 4, "moved to the ionisation energy"], [16.2, 54.5, 6], [16.7, 54.4, 2], [17.1, 54.5, 6], [17.6, 52.5, 6], [18.0, 50.1, 8], [19.4, 53.4, 2], [21.7, 70.9, 4], [22.0, 70.1, 4], [22.9, 56.0, 2], [41.1, 77.6, 10], [61.0, 83.0, 6], [96.0, 45.7, 2], [309.5, 436.2, 10], [562.0, 794.4, 10]], "BEB_cross_section_Å²": {"8 eV": 0.0119, "10 eV": 0.502, "12 eV": 1.07, "15 eV": 1.79, "20 eV": 3.76, "30 eV": 8.77, "50 eV": 13.9, "70 eV": 15.8, "100 eV": 16.5, "200 eV": 14.5, "500 eV": 9.24, "1000 eV": 5.8}, "its_peak": {"eV": 99, "Å²": 16.5}, "BEB_rate_coefficient_for_Maxwellian_electrons_m³_per_s": {"kT = 2 eV": {"value": 5.4e-16, "with_the_methods'_highest_and_lowest_ionisation_energies": [3.3e-16, 5.4e-16]}, "kT = 3 eV": {"value": 3.1e-15, "with_the_methods'_highest_and_lowest_ionisation_energies": [2.2e-15, 3.1e-15]}, "kT = 5 eV": {"value": 1.7e-14, "with_the_methods'_highest_and_lowest_ionisation_energies": [1.4e-14, 1.7e-14]}, "kT = 10 eV": {"value": 9e-14, "with_the_methods'_highest_and_lowest_ionisation_energies": [8.2e-14, 9e-14]}}, "on_G₀W₀'s_levels": {"G₀W₀_levels_[binding_eV,kinetic_eV,electrons,make-up]": [[8.0, 99.2, 4, "70% Cr 3d, 20% O 2p"], [8.2, 91.3, 2, "64% Cr 3d, 24% O 2p"], [14.1, 54.9, 2, "35% O 2p, 35% C 2s"], [14.1, 54.9, 2, "35% C 2s, 35% O 2p"], [14.2, 61.1, 2, "28% C 2s, 27% O 2p"], [14.7, 61.3, 2, "32% Cr 3d, 28% C 2s"], [15.3, 54.9, 4, "67% O 2p, 29% C 2p"], [15.8, 56.0, 4, "72% O 2p, 26% C 2p"], [16.1, 51.9, 12, "60% O 2p, 33% C 2p"], [16.7, 57.9, 2, "49% O 2p, 20% C 2p"], [18.4, 70.0, 2, "53% O 2p, 20% O 2s"], [18.9, 70.9, 6, "56% O 2p, 20% O 2s"], [19.6, 53.4, 2, "31% C 2s, 24% O 2p"], [34.2, 78.3, 2, "57% O 2s"], [34.9, 78.9, 8, "57% O 2s"], [53.0, 82.7, 6, "98% Cr 3p", "DFT's"], [82.9, 45.5, 2, "94% Cr 3s", "DFT's"], [283.0, 435.4, 10, "99% C 1s", "DFT's"], [525.3, 793.7, 10, "100% O 1s", "DFT's"]], "BEB_cross_section_Å²": {"8 eV": 0.00491, "10 eV": 0.586, "12 eV": 1.17, "15 eV": 2.03, "20 eV": 5.24, "30 eV": 11.2, "50 eV": 16.8, "70 eV": 18.8, "100 eV": 19.3, "200 eV": 16.7, "500 eV": 10.5, "1000 eV": 6.56}, "its_peak": {"eV": 94, "Å²": 19.3}, "BEB_rate_coefficient_for_Maxwellian_electrons_m³_per_s": {"kT = 2 eV": 6.3e-16, "kT = 3 eV": 3.8e-15, "kT = 5 eV": 2.2e-14, "kT = 10 eV": 1.1e-13}, "agreement": "Its first level, at 7.97 eV, is within 1% of ωB97M-V's vertical ionisation energy. Its peak is 17% above that on Hartree–Fock's levels, and its rate at kT = 3 eV is 22% above theirs."}, "in_ωB97M-V": {"dipole_moment_D": 2.33, "mean_polarisability_Å³": 16.8}, "atoms_in_ωB97X-D3(BJ)_Å": "Cr 0.000 0.000 0.000; C 1.677 0.606 -0.694; O 2.645 0.981 -1.161; C -0.812 0.424 -1.596; O -1.317 0.687 -2.589; C -1.680 -0.604 0.689; O -2.705 -0.948 1.042; C -0.368 1.764 0.643; O -0.617 2.827 0.964; C 0.357 -1.758 -0.664; O 0.537 -2.786 -1.118", "notes_on_the_results": {"doubts": ["ωB97M-V lies 0.30 eV outside the other functionals' range for the vertical ionisation energy, so the main value is unsure. In smaller compounds of transition metals where it did so, CCSD(T) usually lay towards the others."]}, "run_times": ["ωB97X-D3(BJ) relaxations of a neutral species, with its vibrations, and its single points in four functionals and with spin–orbit coupling, and its ions at that structure, its Hartree–Fock orbitals and its dipole in small fields, in PySCF (11 atoms): 2,384 s on 8 vCPUs (AMD EPYC).", "ωB97X-D3(BJ) single points of a neutral and its cation, with the neutral's Hartree–Fock orbitals and G0W0 levels, in PySCF (11 atoms): 292 s on 8 vCPUs (AMD EPYC)."]}